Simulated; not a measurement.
{"property": "adsorption energy", "adsorbate": "CH2", "adsorbate_name": "methylene", "adsorbate_formula": "CH2", "surface": "amorphous SiO₂ with 4.1 OH per nm²", "series": ["Adsorption of CHx on amorphous SiO₂ with 4.1 OH per nm², changing the number of H", "Adsorption of CH2 on hydroxylated amorphous oxides, changing the oxide", "Adsorption of CH2 on hydroxylated SiO₂, changing its form and face", "Adsorption of CH2 on the metals, nitrides and oxides that meet in selective deposition, changing the surface"], "definition": "The energy of the slab with one adsorbate, less those of the relaxed clean slab and the free adsorbate, so that a negative one means binding. It has no zero-point, thermal or spin–orbit term.", "method": "Plane-wave PAW DFT, with a dipole correction and Gaussian smearing of 0.01 eV, extrapolated to none. r²SCAN+rVV10 relaxed the slabs at a cutoff of 570 eV with the Γ point. rev-vdW-DF2, RPBE-D3, HSE06-D3 and ωB97M-V are self-consistent single points on those structures, at 510 eV (570 for ωB97M-V). D3 is the dftd3 library's, with zero damping for RPBE and Becke–Johnson damping for HSE06. The free adsorbate is in a box, at Γ. The DFT code's cutoffs are the middle of a smooth edge, and its single points have its search for lower electronic states. The slab's runs have no spin, and that with the adsorbate was tested for a magnetic state.", "slab": "The slab was cut from a glass that the learned potential PET-MAD-S 1.6 quenched from the melt, and that r²SCAN+rVV10 relaxed to zero stress. Its lower part is held, and the cut bonds there are capped with H or OH. That potential chose which silanols to condense, and annealed the top, and r²SCAN+rVV10 then chose among several forms. Its cell has 60 O, 29 Si and 12 H, and one adsorbate on one side, which is 0.69 per nm².", "search": "The learned potential PET-MAD with D3 proposed poses from 80 starts and 24 further moves, and a second search proposed other sites for a product. DFT took a few steps in 39 trials, starting with 0 or 2 unpaired electrons, and went on to relax 15. The search was for the whole molecule, and didn't look for its reactions, whose products may lie much lower. Starts were put in contact, so a barrier may lie between the gas and a structure here.", "known_errors": "Against 14 measured energies of small molecules on hydroxylated silica, r²SCAN+rVV10 failed our check. It missed them by 0.51 eV on average (95% of their mean), mostly binding too strongly, and changes between like cases by 0.30 eV (326%). The other methods' errors in the energies were 83% in rev-vdW-DF2, 78% in RPBE-D3, 101% in HSE06-D3 and 93% in ωB97M-V. All but one of those cases set a powder against the best site of a small patch of glass, which has deep hollows and strained Si. They leave out additions across a Si–O bond, by a rule made after the first results. On quartz, the one crystal, r²SCAN+rVV10's error was 5%. None of those adsorbates was a radical or a reactive fragment. In 76 adsorptions of molecules on silicon and, less often, its oxide and nitride, mostly weak ones, the mean differences from our values corrected to CCSD(T) were 8% (0.05 eV) for r²SCAN+rVV10, 10% for rev-vdW-DF2, 12% for ωB97M-V, 15% for RPBE-D3 and 17% for HSE06-D3. In 70 random cases, two searches that were at least as thorough as this one differed by over 0.05 eV in five (by up to 1.2 eV, or about 50%), and in a sixth only one of them found a minimum with the molecule whole. So a lower structure is missed in a few per cent or more. In 25 cases, 1.3 to 2 times the area moved the energy by 0.02 eV on average (1%), and 0.19 at most. In 27 cases on nine crystalline faces, a slab half as thick again moved it by 0.01 eV on average (1%) and 0.08 at most, but on rutile TiO₂(110) the thickness moved it by up to 0.3 eV (12%). ", "notes": ["This is one patch of 1.5 nm² of one glass, whose sites differ from each other and from other patches'. It has strained small rings, and hollows about 5 Å deep.", "The energies here count from a higher, metastable form."], "doubts": ["Some of these results are doubtful; see the notes after them."], "adsorption_energy_eV": {"r²SCAN+rVV10": -0.58, "rev-vdW-DF2": -0.96, "RPBE-D3": -0.65, "HSE06-D3": -0.74, "ωB97M-V": -0.84}, "agreement": "The 5 functionals agree on the sign. They span 0.38 eV, or 66% of r²SCAN+rVV10's value.", "lower_product_from_another_start": {"about": "So in r²SCAN+rVV10 the whole adsorbate is at best metastable. The barrier to this wasn't calculated and may be high, and other products may lie lower.", "binding": "It has become CH3 (with H from the slab, bonded to the surface's O). Within the slab 2 O–H bonds opened and 1 O–H bond formed.", "energy_from_the_same_zero_eV": {"r²SCAN+rVV10": -3.85, "rev-vdW-DF2": -4.11, "RPBE-D3": -3.92, "HSE06-D3": -4.04, "ωB97M-V": -4.11}}, "in_r²SCAN+rVV10": {"geometry": {"about": "A bond here is a distance within 0.4 Å of the sum of two covalent radii, or 0.3 Å with H.", "binding": "Its C is bonded to 1 O and 1 Si of the surface.", "bonds_to_the_surface": {"adsorbate C (which had bonds to 2 H) to surface Si (which had bonds to 4 O)": {"ang": [1.92], "bond_index_ICOBI": [0.71]}, "adsorbate C (which had bonds to 2 H) to surface O (which had bonds to 2 Si)": {"ang": [1.53], "bond_index_ICOBI": [0.79]}}, "height_of_its_lowest_C_over_the_outermost_O_ang": -0.91, "its_most_changed_bonds_free_and_adsorbed_ang": {"C–H": [[1.078, 1.093], [1.078, 1.085]]}, "angles_free_and_adsorbed_deg": {"at its bonded C": [[134.1], [109.0]]}, "largest_move_in_the_slab_but_for_H_ang": {"O": 1.1}, "shortest_distance_to_its_periodic_images_ang": 11.33}, "parts_of_the_energy_eV": {"straining_the_slab": 3.14, "straining_the_adsorbate": 0.26, "joining_the_two_in_those_shapes": -3.98}, "rVV10's_term_within_the_whole_eV": -0.17, "bader_charges_e": {"net_on_the_adsorbate's_atoms": -0.17, "at_its_closest_bonds_before_and_after": {"surface Si (which had bonds to 4 O)": [3.34, 3.29], "adsorbate C (which had bonds to 2 H)": [-0.17, -0.27], "surface O (which had bonds to 2 Si)": [-1.69, -1.48]}}, "dipole_of_the_free_adsorbate_debye": 0.57, "shift_of_the_vacuum_level_on_adsorption_eV": -0.12, "moments_muB": {"free_adsorbate": 2.0, "clean_slab": 0.0, "slab_with_the_adsorbate": 0.0, "of_which_on_the_adsorbate_by_hirshfeld": 0.0}, "vibrations": {"about": "Harmonic and unscaled. The slab is fixed but for atoms bonded to the adsorbate (unless 6.5 or more times as heavy as their partner), so some modes are partly the slab's. The zero-point change is with all of it fixed. The adsorbed list has only modes with over 12% of their kinetic energy on the adsorbate. Modes against the surface are rough, and those under 100 cm⁻¹ aren't listed.", "free_per_cm": [3366, 3133, 1058], "adsorbed_per_cm": [3167, 3059, 1445, 1327, 1223, 843, 767, 723, 680, 601, 527, 433, 400, 330, 200], "change_of_zero_point_energy_on_adsorption_eV": 0.3}, "other_relaxed_structures": [{"binding": "No atom of it is within bonding distance of the surface, and it has no ordinary hydrogen bond.", "moment_muB": 2.0, "energy_from_the_same_zero_eV": -0.24}], "structure": {"about": "In Å, from the slab's nearest atom, with z along the outward normal.", "cell_ang": [[12.048, 0.0, 0.0], [-0.184, 12.041, 0.0], [0.0, 0.0, 28.0]], "adsorbate": ["C -0.56 -1.36 0.44", "H 0.17 -2.09 0.11", "H -0.58 -1.34 1.53"], "nearest_atoms_of_the_slab": ["O 0.00 0.00 0.00", "Si -2.32 -1.61 -0.30", "H -1.25 -3.51 -0.77", "O 2.08 -1.54 -0.92", "O -1.95 -3.31 -0.14", "O -2.55 0.10 -0.04", "Si 1.67 -0.09 -0.32", "Si -1.41 1.17 0.00", "O -0.12 -2.36 -2.67", "O -2.43 -1.53 -2.00", "O 2.37 0.16 1.11", "O -3.85 -1.90 0.26", "O -1.26 1.99 1.35", "H -1.69 -4.93 0.48", "O -0.62 0.17 -2.75", "Si -1.26 -1.28 -3.05", "H 3.09 -0.40 1.39", "Si 3.12 -2.16 -2.04", "O 1.29 -5.61 0.02"]}}, "orbital_levels_from_the_vacuum_eV": {"about": "A thin slab's edges differ from a thick crystal's, and may be those of either face. An empty level within 1.2 eV of the vacuum is left out.", "r²SCAN+rVV10": {"clean_slab_over_the_whole_zone": {"highest_filled": -8.15, "lowest_empty": -1.94}, "free_adsorbate": {"highest_filled": -6.16, "lowest_empty": -2.29}, "with_the_adsorbate_on_the_mesh": {"highest_filled": -6.81, "lowest_empty": -1.84, "shares_of_those_on_the_adsorbate": [0.24, 0.02]}}, "HSE06": {"clean_slab_over_the_whole_zone": {"highest_filled": -9.09, "lowest_empty": -1.75}, "free_adsorbate": {"highest_filled": -6.78, "lowest_empty": -2.32}, "with_the_adsorbate_on_the_mesh": {"highest_filled": -7.6, "lowest_empty": -1.67, "shares_of_those_on_the_adsorbate": [0.27, 0.02]}}}, "notes_on_the_results": {"doubts": ["An atom of the slab more than 5 Å from the adsorbate moved by 0.4 Å, so the value may depend on the size of the cell."]}, "runs_below": "They are those on the slab with its adsorbate, and any that ran out of memory. The references' had like inputs, and are left out with their warnings. The first steps were stopped after six on purpose, which the DFT code can call a failure.", "run_times": ["search for poses with the learned potential PET-MAD-S 1.6.0 and D3 (104 atoms): 561 s on 16 vCPUs (Intel Xeon).", "r²SCAN+rVV10 first steps from several poses in the DFT code, 10 runs (104 atoms): 114 to 677 s each on 8 vCPUs (AMD EPYC, Intel Xeon).", "r²SCAN+rVV10 relaxation, 15 runs (104 atoms): 93 to 324 s each on 8 vCPUs (AMD EPYC).", "relaxations with a learned potential, and not DFT (104 atoms): 31 s on one shared H100.", "r²SCAN+rVV10 forces at displaced structures, for vibrations, in the DFT code (104 atoms): 730 s on 8 vCPUs (AMD EPYC).", "r²SCAN+rVV10 single point, 3 runs (104 atoms): 70 to 170 s each on 8 vCPUs (AMD EPYC).", "rev-vdW-DF2 and RPBE single points, 2 runs (104 atoms): 23 to 30 s each on 8 vCPUs (AMD EPYC).", "HSE06 single point (104 atoms): 159 s on 8 vCPUs (AMD EPYC).", "ωB97M-V single point (104 atoms): 792 s on 8 vCPUs (Intel Xeon).", "HSE06 single point (104 atoms): 11 s on one H200.", "ωB97M-V single point (104 atoms): 16 s on one H200."]}